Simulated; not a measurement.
{"fragment": "Co(CO)4", "formula": "CoC4O4", "covered_by": "CH3CH(CH2)CH3*, 2 in the cell, or 2.2 a nm²", "abbreviations": {"CH3CH(CH2)CH3": "isobutyl, C4H9"}, "face": "CoAl(110)", "about": "Part of a network of reactions for the thermal atomic layer deposition of CoAl on itself. The slab was cut from the crystal at rev-vdW-DF2's lattice (a = 2.839 Å), and is 6.2 Å thick, with its lowest 50% of atoms held and Al and Co outermost. It's the face that NiAl and RhAl have lowest in rev-vdW-DF2, and its surface energy is 5% above that of CoAl's own lowest, (210), at the middle of the film's range of chemical potentials. In rev-vdW-DF2's tests of this slab with Cl, CO and an adatom, a finer k-mesh than the energies' moved an energy of adsorption by up to 0.02 eV (0.8%), a wider cell (where the site was the same) by 0.006 eV (0.3%), and more held layers by 0.04 eV (1.9%), where the percentages are of those energies' mean size. The clean slab has no moment in rev-vdW-DF2, but r²SCAN+rVV10 has a magnetic state that is 41 meV an atom lower, which isn't used.", "method": "Plane-wave PAW DFT in our DFT code. rev-vdW-DF2 made the structures and vibrations, from starts that learned potentials proposed, and r²SCAN+rVV10, optB88-vdW and RPBE are single points on those structures. optB88-vdW is close kin to rev-vdW-DF2, so their agreement shows little. RPBE has no dispersion, so it binds large fragments too weakly, to the slab and to each other. A star marks what is adsorbed. Energies are electronic, with no zero-point energy unless they say so. PET-MAD ran with D3 dispersion. The slab is Al32Co32, with its lowest 32 atoms held, in a cell of 0.91 nm² by 25 Å, with a dipole correction. Its k-mesh is 2×2 shifted for structures and 3×3 shifted for energies, which are extrapolated from a Gaussian smearing of 0.2 eV. Each energy had a search for lower electronic states. rev-vdW-DF2's also tested for a magnet, and the other methods have spin only where it found one. In a bond or a structure the slab's atoms are marked (s) and the layer's (l), and z is from the slab's highest atom under the layer alone. Atoms count as bonded within 1.22 times the sum of their covalent radii plus 0.1 Å, and hollows of different stacking aren't told apart. Wavenumbers are with the slab held still, so by the reduced mass the stretch of a bond to one of its atoms is too low, by up to about half where that atom is much the lighter. The layer is held still too, so the stretch of a heavy atom's bond to one of its light atoms can be several times too low. The layer's copies are spectators, and whatever the equation names is added to them. Every structure has that same count, which stay whole on the slab but are arranged anew, and its energy is taken against the layer alone, as its own search arranged it, which needn't be the lowest way. What is added can squeeze the spectators into the rest of a small cell, which can cost more than on a wide face at this coverage. Only a metal atom that is added, bare or in a complex, may bond to spectators, and not if one of its ligands is their like. Any other bond to one counts as another species, and so as another step. Whether such a layer would form, or last at a process's temperature, isn't tested here.", "the_layer_alone_in_rev-vdW-DF2": {"copies_by_their_bonds": {"C to 1 Al and 2 Co": 2}}, "known_errors": ["Against 9 binding energies of H, O and small molecules on Ru, Rh and Ir, derived from measurements, the mean absolute error was 0.33 eV (29% of the mean size) in rev-vdW-DF2, 0.49 (43%) in r²SCAN+rVV10, 0.33 (29%) in optB88-vdW and 0.29 (25%) in RPBE. In rev-vdW-DF2, all of them were too strong. RPBE's error is mostly that of NH₃ and two alkanes, which it binds too weakly or not at all. In rev-vdW-DF2, 7 differences between them of over 0.2 eV (0.61 on average) were 25% off, and 100% had the right sign. So rev-vdW-DF2 missed our pass mark (0.2 eV and 25%, with differences under 50% off and 85% right in sign). Trends between faces are barely tested. No measured case had a halogen, a precursor or a large ligand, or was on Mo or a compound.", "In all 26 whole reactions that were checked against tabulated enthalpies (of metal halides, carbonyls and RuO₄), all four methods put the way from the gaseous precursor to the film too far uphill, by a mean 1.6 to 1.9 eV a molecule (47% to 57% of the mean size). Their spread doesn't show this error, and how it's shared among the steps is unknown.", "That check is of clean faces. Among spectators only two values were checked, water's binding among O on Ru and CO's barrier to burning among O on Rh (with 0.44 of a layer, against the measured 0.5), and the mean absolute error was 0.18 eV (20% of the mean size) in rev-vdW-DF2, 0.33 (37%) in r²SCAN+rVV10, 0.18 (21%) in optB88-vdW and 0.27 (30%) in RPBE. These are too few for a pass.", "A lower arrangement may exist. A fragment that is no step's reactant has seldom had such a start.", "Of 161 random states and tops on covered faces, a search twice as long from another seed found one lower by over 0.1 eV for 29 (18%), by 1.12 eV at most, and only a higher one for 25. It found one for 1 of the 2 that had none.", "In 14 random cases with no spin in the narrower cells, VASP's r²SCAN+rVV10 gave the saddles' heights over their two ends within 0.008 eV of this program's on average (1.0% of their mean size), and 0.04 eV at worst."], "search": "The learned potential PET-MAD relaxed 56 starts, and then 48 changes to the lowest. The starts brought the free molecule down onto the layer or into a hole in it, or took its poses from the clean face, so a lower form may lie behind a barrier. One more had DFT's state on the clean face, held while the spectators settled. Some were set aside, as it broke up (22 starts). Another learned potential relaxed the lowest again. DFT relaxed 3 of the proposed structures.", "reaction": "Co(CO)4(g) → Co(CO)4*", "its_energy_eV": {"covered": {"rev-vdW-DF2": -4.17, "r²SCAN+rVV10": -4.38, "optB88-vdW": -4.13, "RPBE": -2.08, "range": "2.30 eV, 62% of their mean size (0.25 eV without RPBE)", "signs": "agree"}}, "entrance": "PET-MAD pressed the molecule through the layer onto the slab and lifted it off in several ways, and DFT relaxed only the highest point of the lowest one or two, with the height of its centre held and springs that keep its bonds from stretching far, which can raise it. A point whose layer then moved by over 0.8 Å is passed over, so the easiest way in may be lower. It lay 5.0 Å from the slab, and at -0.43 eV against the free molecule in rev-vdW-DF2. So no clear barrier over the gas was seen, but the potential may hide one further in. The layer moved by up to 0.4 Å in that relaxation, so a point further in may lie higher.", "in_rev-vdW-DF2": {"bonded": "Co to 2 Al and 2 Co; C to 1 Co (×2)", "bonds_to_the_slab_Å": {"Co1–Co(s)": [2.5, 2.5], "Co1–Al(s)": [2.67, 2.67], "C2–Co(s)": [1.81], "C4–Co(s)": [1.81]}, "own_bonds_Å": {"Co1–C2": 2.02, "C2–O3": 1.19, "Co1–C4": 2.02, "C4–O5": 1.19, "Co1–C6": 1.76, "C6–O7": 1.16, "Co1–C8": 1.76, "C8–O9": 1.16}, "bader_charge_e": -1.23, "bader_charges_e": {"Co1": 0.23, "C2": 0.67, "O3": -1.13, "C4": 0.67, "O5": -1.13, "C6": 0.87, "O7": -1.13, "C8": 0.87, "O9": -1.13}, "work_function_eV": {"the_layer_alone": 3.95, "with_it": 4.84}, "wavenumbers_cm-1": "59 60 80 101 104 107 120 123 170 181 195 276 345 352 402 418 431 438 448 514 517 537 546 1741 1751 1936 1969", "to_the_nearest_spectators_Å": ["O5–H(l) 2.65", "O3–H(l) 2.65"], "structure_Å": "Co1 0.00 0.00 1.90; C2 -1.16 -1.64 1.71; O3 -1.64 -2.31 2.56; C4 1.17 1.64 1.71; O5 1.64 2.32 2.56; C6 1.10 -0.78 3.04; O7 1.71 -1.21 3.93; C8 -1.10 0.78 3.04; O9 -1.70 1.21 3.93; Al(s) 1.54 -1.09 0.01; Al(s) -1.54 1.09 0.01; Co(s) -0.91 -1.29 -0.05; Co(s) 0.91 1.29 -0.05; H(l) -0.05 4.33 2.91; H(l) 0.05 -4.33 2.91"}, "notes": ["So that value says nothing of the layer's effect, and isn't given."], "doubts": ["Some of these results are doubtful; see the notes after them."], "notes_on_the_results": {"doubts": ["On PET-MAD 22 of 56 starts of Co(CO)4* broke up, so it may split where it reaches the slab, as most of those starts put it in a ready hole in the layer. Its state is only the lowest that stayed whole."]}, "run_times": ["a search for a fragment's layers with the learned potential PET-MAD (142 atoms): 4,165 s on 16 vCPUs (AMD EPYC).", "anneals by molecular dynamics, and relaxations with a learned potential, and not DFT (90 atoms): 176 s on one shared H100.", "relaxations with a learned potential, and not DFT, 2 runs (90 to 99 atoms): 1 to 3 s each on one shared H100.", "rev-vdW-DF2 relaxation of a slab in our DFT code, 8 runs (90 to 99 atoms): 65 to 489 s each on 16 vCPUs (AMD EPYC, Intel Xeon).", "rev-vdW-DF2 single point on a slab in our DFT code, with a search for lower electronic states, 7 runs (90 to 99 atoms): 23 to 477 s each on 16 vCPUs (AMD EPYC, Intel Xeon).", "a search for a fragment's poses with the learned potential PET-MAD (73 atoms): 1,938 s on 16 vCPUs (AMD EPYC).", "a search for a fragment's poses among spectators with the learned potential PET-MAD (99 atoms): 1,135 s on 16 vCPUs (AMD EPYC).", "a search for spectators' places around a held fragment with the learned potential PET-MAD (99 atoms): 110 s on 16 vCPUs (AMD EPYC).", "r²SCAN+rVV10 single point on a slab in our DFT code, with a search for lower electronic states, 4 runs (90 to 99 atoms): 110 to 298 s each on 16 vCPUs (AMD EPYC, Intel Xeon).", "optB88-vdW single point on a slab in our DFT code, with a search for lower electronic states, 4 runs (90 to 99 atoms): 43 to 746 s each on 16 vCPUs (AMD EPYC).", "RPBE single point on a slab in our DFT code, with a search for lower electronic states, 4 runs (90 to 99 atoms): 25 to 527 s each on 16 vCPUs (AMD EPYC, Intel Xeon).", "rev-vdW-DF2 force constants of an adsorbate by finite differences in our DFT code, 2 runs (99 atoms): 277 to 297 s each on 16 vCPUs (AMD EPYC).", "rev-vdW-DF2 relaxation with a molecule's height held in our DFT code, with the learned potential PET-MAD choosing the steps, 2 runs (99 atoms): 614 to 700 s each on 16 vCPUs (AMD EPYC, Intel Xeon)."]}